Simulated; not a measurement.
{"material": "NbO on BeTe(001)", "family": "metallic compounds on III–V and II–VI semiconductors", "design": {"semiconductor": "BeTe", "face": "(001)", "contact": "NbO"}, "name": "NbO on BeTe(001)", "semiconductor": "BeTe", "semiconductor_face": "(001)", "contact": "NbO", "contact_structure": "relaxed from COD 1010410", "contact_space_group": "Pm-3m", "spin": "none, so any magnetic order is left out", "terminating_element": null, "segregated_element": null, "method": "Periodic cells of alternating semiconductor and contact, each with two interfaces and its own orientation of the contact, which takes the strain. The learned potential PET-MAD chose each cell's endings and arrangement. Our DFT code then relaxed all but the semiconductor's middle in r²SCAN (PAW, 480 eV). A barrier joins r²SCAN's Fermi level to the bulk's HSE06 band edges through the electrostatic potential in that middle, with spin–orbit coupling in the valence edge. It and the interface energy are means of the cell's two interfaces. The interface energy is against the bulk semiconductor and the strained contact, whose strain energy is the learned potential's, at the chemical potentials given, which are in the middle of any range that is left free, and against the pure element for any added atoms. That with no reservoir has each cell at the potentials that favour it least, of those that the two crystals allow. A relaxation has settled once its forces are under 0.12 eV/Å and the next step promises under 0.03 eV, or once they are under 0.35 eV/Å and two steps have gained under 0.03 eV.", "check_against_measurements": {"summary": "This method failed its comparison with measurements on such contacts. Against 47 published barriers of cleanly laid contacts on III–V crystals, nearly all pure metals and two on an antimony-covered face, it was 0.30 eV off (root mean square), and 0.19 eV too low on average. The difference between two contacts on one crystal was 0.22 eV off, which is worse than the 0.17 eV of predicting none, though the difference between two semiconductors under one metal did beat that. These compounds, the ordered alloys and interface energies are unchecked. So these values are this method's, and aren't known to be a real contact's.", "properties": {}}, "notes": ["every interface is clean and at 0 K; the search lets the outer 3 to 4 Å of each crystal mix, which for a reactive metal can take up most or all of the contact, as that may be only 11 Å thick", "the search is short and can miss the lowest arrangement, and the barriers have no image lowering or band bending", "the k-mesh is shifted to leave out the zone's centre, so states at a band's very edge aren't sampled; a negative barrier means that the Fermi level lies in the band, and its size is rough", "VASP supplied the band edges' small steps from the k-mesh to the true extrema, and the spin–orbit shift", "the comparison with measurements above has no II–VI crystal; in a separate one, electron barriers on ZnS, ZnTe and CdTe were nearly 0.4 eV too low"], "caution": "Some of these results are doubtful; see the notes after them.", "electron_barrier_eV": 2.05, "hole_barrier_eV": 0.36, "hse06_band_gap_eV": 2.41, "interface_energy_J_per_m2": -1.29, "interface_energy_with_no_reservoir_J_per_m2": 1.31, "values_are": "means over the cells", "cells_without_a_result": 0, "barrier_standard_error_eV": 0.1, "barrier_standard_error_is": "from the 0.14 eV by which such a contact's cells usually scatter", "chemical_potentials_against_the_elements_eV": {"Be": -0.47, "Te": -0.47, "Nb": -2.22, "O": -2.22}, "cells": [{"contact_face": "(110)", "contact_strains_percent": [0.7, -5.1], "area_angstrom2": 96.1, "formula": "Be52Nb45O56Te48", "electron_barrier_eV": 1.97, "hole_barrier_eV": 0.44, "interface_energy_J_per_m2": -0.56, "rough_electron_barriers_at_the_semiconductors_upper_and_lower_faces_from_the_field_in_its_middle_eV": [2.09, 1.86], "k_mesh": [6, 2, 1], "largest_force_eV_per_angstrom": 0.168, "relaxation_settled": true, "thickest_mixed_layer_angstrom": 2.1, "contact_atoms": 101, "contact_atoms_over_3.6_angstrom_from_the_semiconductors": 39, "structure_from_the_learned_potential": {"lattice_angstrom": [[4.002, 4.002, 0.0], [-12.007, 12.007, 0.0], [2.702, -6.355, 36.408]], "species": ["Nb", "Nb", "Nb", "O", "O", "Nb", "O", "O", "O", "Nb", "Nb", "Nb", "O", "O", "Nb", "O", "Be", "Nb", "O", "O", "O", "O", "O", "O", "Nb", "O", "Nb", "O", "O", "Be", "Be", "Nb", "O", "Be", "O", "O", "Nb", "Nb", "Te", "Te", "Te", "Te", "Te", "Te", "Be", "Be", "Be", "Be", "Be", "Be", "Te", "Te", "Te", "Te", "Te", "Te", "Be", "Be", "Be", "Be", "Be", "Be", "Te", "Te", "Te", "Te", "Te", "Te", "Be", "Be", "Be", "Be", "Be", "Be", "Te", "Te", "Te", "Te", "Te", "Te", "Be", "Be", "Be", "Be", "Be", "Be", "Te", "Te", "Te", "Te", "Te", "Te", "Be", "Be", "Be", "Be", "Be", "Be", "Te", "Te", "Te", "Te", "Te", "Te", "Be", "Be", "Be", "Be", "Be", "Be", "Te", "Te", "Te", "Te", "Te", "Te", "Be", "Be", "Be", "Be", "Be", "Be", "Te", "Te", "Te", "Te", "Te", "Te", "Be", "Be", "O", "Nb", "O", "Nb", "O", "O", "O", "O", "O", "Nb", "O", "Nb", "Be", "Be", "Be", "Be", "Nb", "O", "Nb", "O", "O", "Nb", "O", "O", "Nb", "O", "Nb", "O", "O", "O", "Nb", "Nb", "O", "O", "Nb", "Nb", "O", "Nb", "Nb", "O", "O", "O", "O", "Nb", "Nb", "Nb", "Nb", "O", "O", "O", "O", "O", "O", "O", "O", "Nb", "Nb", "Nb", "Nb", "Nb", "Nb", "Nb", "Nb", "O", "O", "O", "O", "Nb", "Nb", "Nb", "Nb"], "cartesian_positions_angstrom": [[-4.684, 8.798, -16.446], [3.103, 4.739, -16.349], [-1.827, 5.751, -16.453], [-2.277, 2.249, -16.419], [-0.332, 4.216, -16.18], [1.241, 2.839, -16.239], [-8.192, 8.216, -16.372], [-5.221, 5.148, -16.456], [-6.258, 10.205, -16.356], [-5.781, 13.712, -16.27], [-7.755, 11.727, -16.262], [-6.669, 6.572, -16.328], [-11.219, 11.287, -16.174], [-9.355, 13.16, -16.148], [-3.699, 3.741, -16.173], [-3.282, 7.264, -16.252], [-10.37, 12.301, -15.115], [-7.416, 9.354, -14.817], [0.493, 1.394, -14.684], [-6.911, 12.866, -14.755], [2.148, 3.811, -14.684], [-3.871, 9.772, -14.738], [-0.613, 6.401, -14.821], [-5.5, 6.569, -14.3], [-3.476, 6.536, -14.254], [-3.616, 4.46, -14.08], [-1.526, 4.585, -14.213], [-9.766, 11.681, -13.787], [-1.741, 2.626, -13.698], [-2.553, 9.507, -13.736], [-4.732, 10.64, -13.657], [-0.953, 1.043, -13.434], [-4.448, 12.172, -13.6], [-0.749, 7.442, -13.575], [-2.245, 7.971, -13.586], [-6.245, 10.343, -13.525], [-9.658, 9.708, -13.222], [-7.779, 11.633, -13.238], [-8.16, 14.184, -11.634], [-0.116, 5.862, -11.613], [-3.805, 10.153, -11.344], [-3.937, 6.058, -11.293], [0.041, 2.07, -11.128], [-8.128, 10.134, -10.977], [-4.715, 8.194, -10.53], [1.906, 5.971, -9.978], [-1.922, 5.943, -9.959], [-9.962, 13.96, -9.834], [-6.251, 14.038, -9.854], [-1.927, 9.881, -9.875], [-6.076, 11.999, -8.563], [1.983, 4.006, -8.507], [-2.037, 3.958, -8.526], [-10.032, 12.021, -8.439], [-5.919, 7.917, -8.478], [-1.932, 7.9, -8.472], [-4.118, 12.073, -7.162], [-0.03, 3.973, -7.1], [-7.954, 12.02, -7.077], [3.972, 4.035, -7.05], [-3.976, 3.987, -7.046], [-3.955, 7.97, -7.054], [-7.998, 10.01, -5.663], [-8.019, 14.025, -5.653], [-3.987, 5.982, -5.634], [-3.993, 10.029, -5.7], [-0.012, 2.013, -5.646], [0.001, 5.976, -5.663], [-2.001, 10.006, -4.245], [-6.004, 10.006, -4.245], [2.001, 6.004, -4.245], [-2.001, 6.004, -4.245], [-6.004, 14.008, -4.245], [2.001, 2.001, -4.245], [-6.004, 8.005, -2.83], [-6.004, 12.007, -2.83], [-2.001, 4.002, -2.83], [-2.001, 8.005, -2.83], [-10.006, 12.007, -2.83], [2.001, 4.002, -2.83], [0.0, 8.005, -1.415], [-4.002, 8.005, -1.415], [4.002, 4.002, -1.415], [0.0, 4.002, -1.415], [-4.002, 12.007, -1.415], [-8.005, 12.007, -1.415], [-4.002, 6.004, 0.0], [-4.002, 10.006, 0.0], [0.0, 2.001, 0.0], [0.0, 6.004, 0.0], [-8.005, 10.006, 0.0], [-8.005, 14.008, 0.0], [2.001, 6.004, 1.415], [-2.001, 6.004, 1.415], [-6.004, 14.008, 1.415], [2.001, 2.001, 1.415], [-2.001, 10.006, 1.415], [-6.004, 10.006, 1.415], [-2.001, 4.002, 2.83], [-2.001, 8.005, 2.83], [-10.006, 12.007, 2.83], [2.001, 4.002, 2.83], [-6.004, 8.005, 2.83], [-6.004, 12.007, 2.83], [4.002, 4.002, 4.245], [0.0, 4.002, 4.245], [-4.002, 12.007, 4.245], [-8.005, 12.007, 4.245], [0.0, 8.005, 4.245], [-4.002, 8.005, 4.245], [0.035, 1.982, 5.617], [-0.052, 6.014, 5.647], [-8.012, 10.022, 5.626], [-8.009, 13.992, 5.692], [-4.029, 6.011, 5.711], [-3.943, 9.996, 5.658], [-5.982, 9.99, 6.953], [2.011, 5.907, 6.963], [-9.986, 10.138, 7.066], [-10.034, 13.968, 7.163], [-2.044, 6.043, 7.167], [-1.99, 9.935, 7.223], [1.922, 4.038, 8.379], [-5.805, 11.93, 8.413], [-6.122, 8.18, 8.506], [-1.981, 3.856, 8.407], [-10.098, 11.969, 8.617], [-2.126, 7.981, 8.661], [-7.928, 11.786, 9.488], [-0.041, 7.367, 9.756], [-0.274, 5.831, 10.479], [-7.897, 8.191, 10.775], [-7.54, 11.837, 10.984], [-5.993, 10.033, 10.956], [-3.601, 4.174, 11.067], [-9.525, 9.515, 11.137], [-6.544, 6.688, 11.206], [-0.516, 0.576, 11.178], [-4.509, 8.719, 11.279], [1.383, 4.821, 11.137], [1.804, 2.777, 11.22], [-1.636, 4.24, 11.232], [-3.024, 9.214, 11.461], [-8.725, 15.095, 11.384], [-6.942, 13.185, 11.492], [-5.125, 7.291, 11.634], [0.232, 2.088, 12.208], [-7.861, 14.175, 12.294], [-8.38, 10.554, 12.4], [-4.955, 11.217, 12.459], [-2.154, 8.39, 12.523], [-0.459, 6.758, 12.335], [-4.268, 6.51, 12.642], [-7.579, 11.834, 13.896], [-2.13, 2.399, 13.813], [-0.527, 0.9, 13.898], [-0.114, 4.407, 13.832], [-9.557, 9.833, 13.961], [-1.604, 5.936, 13.96], [1.364, 2.795, 13.914], [-8.013, 8.271, 13.992], [-6.044, 10.276, 13.968], [-3.653, 3.889, 13.967], [-6.598, 6.876, 14.156], [-3.127, 7.462, 14.106], [-5.202, 5.373, 14.105], [-4.623, 8.866, 14.173], [-9.048, 13.392, 13.974], [-11.129, 11.315, 13.986], [-7.096, 9.353, 15.563], [-10.085, 12.335, 15.436], [-1.122, 3.42, 15.462], [-4.106, 6.38, 15.596], [-6.649, 12.891, 15.441], [2.484, 3.792, 15.365], [-0.681, 6.976, 15.529], [-3.536, 9.806, 15.618], [-7.624, 11.829, 17.01], [1.415, 2.849, 16.942], [-1.565, 5.873, 17.051], [-4.615, 8.851, 17.187], [-9.621, 9.833, 17.019], [-0.6, 0.846, 16.938], [-3.576, 3.882, 17.058], [-6.584, 6.88, 17.195], [-8.057, 8.399, 17.19], [-11.152, 11.296, 16.884], [-2.033, 2.418, 17.057], [-5.141, 5.335, 17.023], [-6.16, 10.308, 17.18], [-9.054, 13.386, 16.893], [-0.105, 4.317, 17.071], [-3.054, 7.419, 17.03], [-5.096, 11.389, 18.632], [-8.132, 14.334, 18.504], [0.942, 5.355, 18.555], [-2.097, 8.393, 18.619], [-8.576, 10.8, 18.631], [0.363, 1.934, 18.514], [-2.464, 4.814, 18.592], [-5.694, 7.965, 18.764]]}, "structure_relaxed_in_r2scan": {"lattice_angstrom": [[4.002, 4.002, 0.0], [-12.007, 12.007, 0.0], [2.771, -6.535, 36.447]], "species": ["Nb", "Nb", "Nb", "O", "O", "Nb", "O", "O", "O", "Nb", "Nb", "Nb", "O", "O", "Nb", "O", "Be", "Nb", "O", "O", "O", "O", "O", "O", "Nb", "O", "Nb", "O", "O", "Be", "Be", "Nb", "O", "Be", "O", "O", "Nb", "Nb", "Te", "Te", "Te", "Te", "Te", "Te", "Be", "Be", "Be", "Be", "Be", "Be", "Te", "Te", "Te", "Te", "Te", "Te", "Be", "Be", "Be", "Be", "Be", "Be", "Te", "Te", "Te", "Te", "Te", "Te", "Be", "Be", "Be", "Be", "Be", "Be", "Te", "Te", "Te", "Te", "Te", "Te", "Be", "Be", "Be", "Be", "Be", "Be", "Te", "Te", "Te", "Te", "Te", "Te", "Be", "Be", "Be", "Be", "Be", "Be", "Te", "Te", "Te", "Te", "Te", "Te", "Be", "Be", "Be", "Be", "Be", "Be", "Te", "Te", "Te", "Te", "Te", "Te", "Be", "Be", "Be", "Be", "Be", "Be", "Te", "Te", "Te", "Te", "Te", "Te", "Be", "Be", "O", "Nb", "O", "Nb", "O", "O", "O", "O", "O", "Nb", "O", "Nb", "Be", "Be", "Be", "Be", "Nb", "O", "Nb", "O", "O", "Nb", "O", "O", "Nb", "O", "Nb", "O", "O", "O", "Nb", "Nb", "O", "O", "Nb", "Nb", "O", "Nb", "Nb", "O", "O", "O", "O", "Nb", "Nb", "Nb", "Nb", "O", "O", "O", "O", "O", "O", "O", "O", "Nb", "Nb", "Nb", "Nb", "Nb", "Nb", "Nb", "Nb", "O", "O", "O", "O", "Nb", "Nb", "Nb", "Nb"], "cartesian_positions_angstrom": [[-4.838, 8.899, -16.458], [3.007, 4.931, -16.382], [-1.87, 5.912, -16.466], [-2.372, 2.44, -16.515], [-0.409, 4.372, -16.456], [1.085, 3.032, -16.322], [-8.337, 8.4, -16.401], [-5.312, 5.394, -16.501], [-6.392, 10.381, -16.382], [-5.928, 13.865, -16.286], [-7.878, 11.935, -16.269], [-6.755, 6.815, -16.28], [-11.361, 11.484, -16.262], [-9.507, 13.373, -16.255], [-3.869, 3.84, -16.342], [-3.393, 7.418, -16.283], [-10.508, 12.513, -15.244], [-7.446, 9.43, -14.834], [0.354, 1.564, -14.73], [-7.082, 13.065, -14.772], [1.956, 4.048, -14.773], [-4.001, 9.905, -14.783], [-0.687, 6.623, -14.851], [-5.735, 6.745, -14.262], [-3.698, 6.842, -14.172], [-3.836, 4.78, -14.184], [-1.791, 5.065, -13.988], [-9.693, 11.748, -14.151], [-1.876, 3.064, -13.812], [-2.725, 9.696, -13.698], [-4.842, 10.779, -13.71], [-1.257, 1.416, -13.565], [-4.531, 12.278, -13.649], [-0.865, 7.732, -13.674], [-2.36, 8.188, -13.581], [-6.32, 10.442, -13.551], [-9.714, 9.854, -13.198], [-7.886, 11.682, -13.141], [-7.994, 14.001, -11.415], [-0.109, 6.017, -11.67], [-3.889, 10.267, -11.33], [-3.997, 6.218, -11.288], [0.048, 1.928, -11.258], [-8.088, 10.068, -10.968], [-4.777, 8.324, -10.472], [1.982, 5.986, -10.01], [-1.938, 5.989, -9.984], [-9.978, 13.935, -9.854], [-6.123, 13.988, -9.715], [-1.994, 9.935, -9.859], [-6.05, 11.965, -8.465], [1.958, 3.999, -8.56], [-2.024, 3.979, -8.582], [-10.036, 12.027, -8.407], [-5.953, 7.929, -8.437], [-1.948, 7.932, -8.494], [-4.109, 12.058, -7.069], [-0.031, 3.984, -7.118], [-7.971, 12.035, -7.035], [3.948, 4.034, -7.061], [-3.972, 3.99, -7.079], [-3.959, 7.958, -7.047], [-8.003, 10.026, -5.641], [-8.024, 14.041, -5.647], [-3.981, 5.971, -5.645], [-3.989, 10.009, -5.681], [-0.019, 2.02, -5.664], [0.003, 5.984, -5.683], [-2.001, 10.006, -4.245], [-6.004, 10.006, -4.245], [2.001, 6.004, -4.245], [-2.001, 6.004, -4.245], [-6.004, 14.008, -4.245], [2.001, 2.001, -4.245], [-6.004, 8.005, -2.83], [-6.004, 12.007, -2.83], [-2.001, 4.002, -2.83], [-2.001, 8.005, -2.83], [-10.006, 12.007, -2.83], [2.001, 4.002, -2.83], [0.0, 8.005, -1.415], [-4.002, 8.005, -1.415], [4.002, 4.002, -1.415], [0.0, 4.002, -1.415], [-4.002, 12.007, -1.415], [-8.005, 12.007, -1.415], [-4.002, 6.004, 0.0], [-4.002, 10.006, 0.0], [0.0, 2.001, 0.0], [0.0, 6.004, 0.0], [-8.005, 10.006, 0.0], [-8.005, 14.008, 0.0], [2.001, 6.004, 1.415], [-2.001, 6.004, 1.415], [-6.004, 14.008, 1.415], [2.001, 2.001, 1.415], [-2.001, 10.006, 1.415], [-6.004, 10.006, 1.415], [-2.001, 4.002, 2.83], [-2.001, 8.005, 2.83], [-10.006, 12.007, 2.83], [2.001, 4.002, 2.83], [-6.004, 8.005, 2.83], [-6.004, 12.007, 2.83], [4.002, 4.002, 4.245], [0.0, 4.002, 4.245], [-4.002, 12.007, 4.245], [-8.005, 12.007, 4.245], [0.0, 8.005, 4.245], [-4.002, 8.005, 4.245], [0.024, 1.982, 5.625], [-0.045, 6.02, 5.648], [-8.026, 10.022, 5.622], [-8.013, 14.0, 5.685], [-4.02, 6.01, 5.718], [-3.938, 9.993, 5.653], [-5.992, 9.987, 6.921], [2.006, 5.932, 6.97], [-10.002, 10.162, 7.047], [-10.031, 13.966, 7.128], [-2.024, 6.038, 7.161], [-1.984, 9.914, 7.196], [1.948, 4.035, 8.362], [-5.817, 11.926, 8.394], [-6.042, 8.21, 8.497], [-1.938, 3.878, 8.432], [-10.082, 11.99, 8.61], [-2.09, 7.98, 8.668], [-7.927, 11.781, 9.505], [0.013, 7.424, 9.752], [-0.245, 5.842, 10.505], [-7.896, 8.216, 10.775], [-7.524, 11.854, 11.006], [-6.006, 10.055, 10.81], [-3.622, 4.192, 11.098], [-9.546, 9.542, 11.169], [-6.584, 6.725, 11.261], [-0.507, 0.565, 11.205], [-4.55, 8.757, 11.318], [1.414, 4.794, 11.104], [1.804, 2.785, 11.248], [-1.666, 4.348, 11.264], [-3.07, 9.249, 11.537], [-8.708, 15.079, 11.387], [-6.95, 13.186, 11.543], [-5.139, 7.312, 11.658], [0.256, 2.059, 12.224], [-7.887, 14.176, 12.331], [-8.449, 10.623, 12.398], [-5.017, 11.211, 12.493], [-2.184, 8.394, 12.571], [-0.538, 6.78, 12.32], [-4.3, 6.515, 12.649], [-7.62, 11.828, 13.924], [-2.224, 2.368, 13.805], [-0.558, 0.892, 13.892], [-0.15, 4.432, 13.857], [-9.566, 9.864, 13.974], [-1.706, 5.959, 14.018], [1.326, 2.792, 13.946], [-8.069, 8.272, 13.986], [-6.06, 10.323, 14.025], [-3.738, 3.922, 14.032], [-6.629, 6.877, 14.189], [-3.188, 7.451, 14.137], [-5.222, 5.393, 14.136], [-4.652, 8.863, 14.204], [-9.12, 13.379, 13.972], [-11.126, 11.363, 14.0], [-7.129, 9.34, 15.549], [-10.08, 12.344, 15.484], [-1.163, 3.372, 15.51], [-4.152, 6.38, 15.662], [-6.6, 12.834, 15.418], [2.397, 3.852, 15.355], [-0.697, 6.927, 15.558], [-3.606, 9.847, 15.651], [-7.632, 11.877, 16.971], [1.379, 2.871, 16.96], [-1.632, 5.864, 17.084], [-4.655, 8.864, 17.189], [-9.644, 9.848, 16.974], [-0.64, 0.846, 16.968], [-3.628, 3.873, 17.087], [-6.622, 6.89, 17.186], [-8.129, 8.374, 17.096], [-11.15, 11.356, 16.931], [-2.112, 2.361, 17.036], [-5.142, 5.35, 17.13], [-6.154, 10.369, 17.05], [-9.145, 13.38, 17.016], [-0.138, 4.324, 17.012], [-3.114, 7.381, 17.124], [-5.143, 11.388, 18.576], [-8.136, 14.371, 18.492], [0.855, 5.353, 18.556], [-2.154, 8.39, 18.657], [-8.626, 10.859, 18.545], [0.402, 1.886, 18.554], [-2.593, 4.857, 18.624], [-5.714, 7.951, 18.728]]}}, {"contact_face": "(100)", "contact_strains_percent": [-5.1, -5.1], "area_angstrom2": 80.1, "formula": "Be43Nb44O57Te40", "electron_barrier_eV": 2.13, "hole_barrier_eV": 0.28, "interface_energy_J_per_m2": -2.03, "rough_electron_barriers_at_the_semiconductors_upper_and_lower_faces_from_the_field_in_its_middle_eV": [2.23, 2.03], "depth_of_the_deepest_atom_whose_bonding_differs_from_the_bulks_angstrom": 5.8, "k_mesh": [4, 4, 1], "largest_force_eV_per_angstrom": 0.101, "relaxation_settled": true, "thickest_mixed_layer_angstrom": 2.5, "contact_atoms": 101, "contact_atoms_over_3.6_angstrom_from_the_semiconductors": 50, "structure_from_the_learned_potential": {"lattice_angstrom": [[4.002, 8.005, 0.0], [-8.005, 4.002, 0.0], [1.145, -5.552, 38.501]], "species": ["O", "O", "Nb", "Nb", "Nb", "Nb", "Nb", "O", "Nb", "O", "Nb", "O", "Nb", "O", "O", "O", "O", "O", "O", "O", "Nb", "Be", "O", "Be", "Be", "O", "Be", "O", "Nb", "Be", "O", "Te", "Te", "Te", "Te", "Te", "Be", "Be", "Be", "Be", "Be", "Te", "Te", "Te", "Te", "Te", "Be", "Be", "Be", "Be", "Be", "Te", "Te", "Te", "Te", "Te", "Be", "Be", "Be", "Be", "Be", "Te", "Te", "Te", "Te", "Te", "Be", "Be", "Be", "Be", "Be", "Te", "Te", "Te", "Te", "Te", "Be", "Be", "Be", "Be", "Be", "Te", "Te", "Te", "Te", "Te", "Be", "Be", "Be", "Be", "Be", "Te", "Te", "Te", "Te", "Te", "Be", "Be", "Be", "Be", "Te", "Te", "Te", "Te", "Be", "Te", "O", "Be", "Be", "Be", "O", "O", "O", "Nb", "Nb", "O", "O", "O", "Nb", "Nb", "O", "O", "O", "O", "O", "O", "Nb", "Nb", "Nb", "Nb", "Nb", "Nb", "Nb", "Nb", "Nb", "Nb", "O", "O", "O", "O", "O", "O", "O", "O", "O", "O", "O", "O", "O", "Nb", "Nb", "Nb", "Nb", "Nb", "Nb", "Nb", "Nb", "Nb", "Nb", "Nb", "Nb", "Nb", "Nb", "Nb", "O", "O", "O", "O", "O", "O", "O", "O", "O", "O", "O", "O", "O", "O", "O", "Nb", "Nb", "Nb", "Nb", "Nb"], "cartesian_positions_angstrom": [[2.655, 7.564, -13.585], [-3.761, 2.515, -13.471], [-7.708, 4.618, -13.582], [-2.076, 3.627, -13.571], [-4.885, 4.11, -13.537], [0.787, 3.532, -13.516], [-1.737, 6.662, -13.477], [-0.536, 5.027, -13.444], [-4.492, 7.19, -13.477], [-6.047, 5.847, -13.463], [1.148, 6.342, -13.425], [-2.751, 8.369, -13.388], [-3.99, 9.93, -13.311], [-2.434, 11.363, -12.378], [-1.92, 2.777, -11.76], [-3.988, 4.283, -11.646], [0.638, 3.369, -11.483], [-2.054, 6.385, -11.438], [-4.505, 6.995, -11.446], [1.287, 6.738, -11.333], [-5.731, 8.597, -11.375], [-0.518, 2.291, -11.394], [-0.291, 0.706, -11.338], [-3.523, 5.75, -11.38], [-3.515, 2.598, -11.7], [-4.286, 10.253, -11.157], [-3.204, 11.488, -11.046], [-0.162, 9.272, -11.102], [-0.527, 7.488, -10.823], [2.659, 7.5, -10.912], [-0.335, 6.598, -9.161], [-6.088, 3.537, -8.595], [2.101, 8.454, -8.436], [-1.974, 3.322, -8.488], [-6.021, 7.983, -8.514], [-2.172, 8.736, -8.548], [-0.107, 7.336, -7.84], [0.024, 3.864, -7.105], [-4.113, 8.093, -7.121], [-3.905, 3.78, -7.004], [-3.96, 11.999, -7.01], [-0.016, 9.913, -5.566], [-3.965, 5.975, -5.794], [-4.04, 10.01, -5.615], [0.058, 1.96, -5.606], [-0.042, 5.957, -5.787], [2.001, 6.004, -4.245], [-2.001, 2.001, -4.245], [-2.001, 6.004, -4.245], [-2.001, 10.006, -4.245], [-6.004, 6.004, -4.245], [2.001, 8.005, -2.83], [-2.001, 4.002, -2.83], [-2.001, 8.005, -2.83], [-6.004, 4.002, -2.83], [-6.004, 8.005, -2.83], [-4.002, 8.005, -1.415], [0.0, 0.0, -1.415], [0.0, 4.002, -1.415], [0.0, 8.005, -1.415], [-4.002, 4.002, -1.415], [-4.002, 10.006, 0.0], [0.0, 2.001, 0.0], [0.0, 6.004, 0.0], [0.0, 10.006, 0.0], [-4.002, 6.004, 0.0], [-2.001, 6.004, 1.415], [-2.001, 10.006, 1.415], [-6.004, 6.004, 1.415], [2.001, 6.004, 1.415], [-2.001, 2.001, 1.415], [-2.001, 8.005, 2.83], [-6.004, 4.002, 2.83], [-6.004, 8.005, 2.83], [2.001, 8.005, 2.83], [-2.001, 4.002, 2.83], [0.0, 4.002, 4.245], [0.0, 8.005, 4.245], [-4.002, 4.002, 4.245], [-4.002, 8.005, 4.245], [4.002, 8.005, 4.245], [0.024, 6.026, 5.654], [0.033, 9.98, 5.658], [-4.007, 5.998, 5.646], [-4.03, 10.026, 5.64], [-0.03, 1.983, 5.667], [-2.014, 9.902, 7.013], [-6.024, 6.013, 7.056], [-1.992, 6.046, 7.068], [2.007, 6.124, 7.137], [-2.0, 1.92, 7.183], [-5.963, 3.932, 8.379], [1.977, 4.082, 8.411], [-1.928, 7.992, 8.449], [-1.949, 3.979, 8.455], [2.069, 8.013, 8.786], [-3.962, 8.082, 9.72], [-3.985, 3.976, 9.776], [0.046, 4.112, 9.936], [-3.769, 11.839, 10.013], [-4.294, 6.042, 11.096], [0.776, 2.025, 11.261], [-3.87, 9.79, 11.353], [-0.662, 5.988, 11.332], [0.879, 8.024, 11.23], [-3.81, 2.366, 11.472], [1.826, 7.948, 12.434], [-1.998, 1.107, 13.438], [1.692, 6.838, 13.464], [-3.826, 6.201, 13.589], [-3.17, 4.753, 14.103], [-2.582, 7.149, 14.092], [-5.06, 7.218, 14.094], [-3.749, 8.917, 14.178], [-4.473, 3.104, 14.212], [-0.08, 3.944, 14.16], [-2.071, 9.93, 14.233], [-5.801, 4.651, 14.215], [-1.18, 5.587, 14.201], [1.02, 2.267, 14.229], [-0.686, 1.182, 14.293], [2.877, 6.355, 14.318], [0.429, 6.777, 14.362], [-3.148, 1.561, 14.38], [-0.906, 8.369, 16.484], [-3.347, 11.556, 16.509], [-2.928, 4.379, 16.221], [-5.297, 7.552, 16.206], [-2.138, 9.95, 16.29], [-0.105, 3.938, 16.24], [-2.492, 7.151, 16.239], [-5.759, 4.758, 16.275], [-0.5, 1.188, 16.304], [-4.897, 10.29, 16.322], [0.642, 9.648, 16.354], [0.225, 6.712, 16.349], [1.481, 5.134, 16.525], [-4.124, 5.957, 16.475], [-1.718, 2.782, 16.547], [-5.321, 7.542, 18.427], [0.267, 6.776, 18.546], [-2.126, 9.966, 18.513], [-0.531, 1.147, 18.548], [-2.94, 4.378, 18.492], [-0.128, 3.952, 18.459], [-2.523, 7.166, 18.483], [3.076, 6.367, 18.528], [0.676, 9.561, 18.556], [-5.73, 4.746, 18.53], [1.072, 2.339, 18.545], [-1.327, 5.558, 18.567], [-3.731, 8.761, 18.55], [1.874, 7.968, 18.606], [-4.52, 3.159, 18.531], [-5.343, 7.544, 20.618], [0.275, 6.76, 20.681], [-2.138, 9.95, 20.672], [-0.492, 1.179, 20.721], [-2.916, 4.359, 20.672], [-0.114, 3.936, 20.63], [-2.506, 7.131, 20.655], [3.102, 6.328, 20.66], [0.677, 9.551, 20.694], [-5.761, 4.8, 20.718], [1.475, 5.159, 20.581], [-0.927, 8.362, 20.734], [-3.324, 11.56, 20.72], [-1.732, 2.75, 20.66], [-4.127, 5.95, 20.621], [-5.32, 7.562, 22.693], [0.296, 6.724, 22.845], [-2.118, 9.972, 22.804], [-0.528, 1.188, 22.865], [-2.898, 4.33, 22.888], [-0.13, 3.975, 22.708], [-2.554, 7.146, 22.814], [3.058, 6.337, 22.801], [0.68, 9.559, 22.837], [-5.729, 4.787, 22.886], [1.079, 2.437, 22.739], [-1.326, 5.524, 22.724], [-3.754, 8.741, 22.735], [1.899, 7.944, 22.985], [-4.517, 3.186, 22.999]]}, "structure_relaxed_in_r2scan": {"lattice_angstrom": [[4.002, 8.005, 0.0], [-8.005, 4.002, 0.0], [1.19, -5.662, 38.44]], "species": ["O", "O", "Nb", "Nb", "Nb", "Nb", "Nb", "O", "Nb", "O", "Nb", "O", "Nb", "O", "O", "O", "O", "O", "O", "O", "Nb", "Be", "O", "Be", "Be", "O", "Be", "O", "Nb", "Be", "O", "Te", "Te", "Te", "Te", "Te", "Be", "Be", "Be", "Be", "Be", "Te", "Te", "Te", "Te", "Te", "Be", "Be", "Be", "Be", "Be", "Te", "Te", "Te", "Te", "Te", "Be", "Be", "Be", "Be", "Be", "Te", "Te", "Te", "Te", "Te", "Be", "Be", "Be", "Be", "Be", "Te", "Te", "Te", "Te", "Te", "Be", "Be", "Be", "Be", "Be", "Te", "Te", "Te", "Te", "Te", "Be", "Be", "Be", "Be", "Be", "Te", "Te", "Te", "Te", "Te", "Be", "Be", "Be", "Be", "Te", "Te", "Te", "Te", "Be", "Te", "O", "Be", "Be", "Be", "O", "O", "O", "Nb", "Nb", "O", "O", "O", "Nb", "Nb", "O", "O", "O", "O", "O", "O", "Nb", "Nb", "Nb", "Nb", "Nb", "Nb", "Nb", "Nb", "Nb", "Nb", "O", "O", "O", "O", "O", "O", "O", "O", "O", "O", "O", "O", "O", "Nb", "Nb", "Nb", "Nb", "Nb", "Nb", "Nb", "Nb", "Nb", "Nb", "Nb", "Nb", "Nb", "Nb", "Nb", "O", "O", "O", "O", "O", "O", "O", "O", "O", "O", "O", "O", "O", "O", "O", "Nb", "Nb", "Nb", "Nb", "Nb"], "cartesian_positions_angstrom": [[2.613, 7.652, -13.575], [-3.809, 2.593, -13.48], [-7.773, 4.728, -13.517], [-2.14, 3.741, -13.547], [-4.905, 4.22, -13.519], [0.713, 3.598, -13.482], [-1.782, 6.741, -13.444], [-0.57, 5.127, -13.517], [-4.55, 7.286, -13.47], [-6.102, 5.94, -13.487], [1.07, 6.448, -13.372], [-2.835, 8.455, -13.369], [-4.045, 10.02, -13.217], [-2.473, 11.432, -12.353], [-1.982, 2.867, -11.756], [-4.064, 4.346, -11.611], [0.556, 3.464, -11.449], [-2.112, 6.474, -11.427], [-4.572, 7.068, -11.422], [1.265, 6.821, -11.325], [-5.789, 8.624, -11.31], [-0.602, 2.386, -11.291], [-0.328, 0.792, -11.309], [-3.587, 5.823, -11.373], [-3.576, 2.674, -11.672], [-4.322, 10.325, -11.127], [-3.226, 11.567, -11.013], [-0.184, 9.333, -11.078], [-0.579, 7.554, -10.76], [2.617, 7.567, -10.871], [-0.31, 6.548, -9.184], [-6.077, 3.571, -8.58], [2.086, 8.471, -8.401], [-1.958, 3.351, -8.456], [-6.025, 7.805, -8.508], [-2.202, 8.736, -8.539], [-0.127, 7.304, -7.873], [0.031, 3.849, -7.078], [-4.131, 8.067, -7.102], [-3.899, 3.804, -6.99], [-3.961, 11.99, -7.005], [-0.017, 9.923, -5.57], [-3.96, 5.97, -5.766], [-4.056, 10.004, -5.622], [0.06, 1.945, -5.593], [-0.037, 5.946, -5.781], [2.001, 6.004, -4.245], [-2.001, 2.001, -4.245], [-2.001, 6.004, -4.245], [-2.001, 10.006, -4.245], [-6.004, 6.004, -4.245], [2.001, 8.005, -2.83], [-2.001, 4.002, -2.83], [-2.001, 8.005, -2.83], [-6.004, 4.002, -2.83], [-6.004, 8.005, -2.83], [-4.002, 8.005, -1.415], [0.0, 0.0, -1.415], [0.0, 4.002, -1.415], [0.0, 8.005, -1.415], [-4.002, 4.002, -1.415], [-4.002, 10.006, 0.0], [0.0, 2.001, 0.0], [0.0, 6.004, 0.0], [0.0, 10.006, 0.0], [-4.002, 6.004, 0.0], [-2.001, 6.004, 1.415], [-2.001, 10.006, 1.415], [-6.004, 6.004, 1.415], [2.001, 6.004, 1.415], [-2.001, 2.001, 1.415], [-2.001, 8.005, 2.83], [-6.004, 4.002, 2.83], [-6.004, 8.005, 2.83], [2.001, 8.005, 2.83], [-2.001, 4.002, 2.83], [0.0, 4.002, 4.245], [0.0, 8.005, 4.245], [-4.002, 4.002, 4.245], [-4.002, 8.005, 4.245], [4.002, 8.005, 4.245], [0.019, 6.021, 5.669], [0.041, 9.982, 5.656], [-3.997, 5.998, 5.645], [-4.023, 10.029, 5.643], [-0.024, 1.992, 5.665], [-2.001, 9.926, 6.987], [-6.011, 6.039, 7.028], [-1.994, 6.014, 7.062], [2.013, 6.108, 7.125], [-1.995, 1.922, 7.154], [-5.956, 3.972, 8.333], [2.007, 4.089, 8.43], [-1.913, 7.992, 8.402], [-1.957, 3.937, 8.48], [2.058, 8.019, 8.778], [-3.919, 8.056, 9.702], [-4.014, 3.953, 9.771], [0.057, 4.034, 9.928], [-3.771, 11.948, 9.932], [-4.156, 6.034, 11.068], [0.767, 2.018, 11.253], [-3.719, 9.848, 11.271], [-0.613, 5.956, 11.301], [0.869, 8.038, 11.178], [-4.344, 2.211, 11.357], [1.81, 7.989, 12.392], [-1.944, 1.052, 13.459], [1.627, 6.829, 13.385], [-3.832, 6.181, 13.574], [-3.16, 4.711, 14.084], [-2.596, 7.129, 14.086], [-5.083, 7.219, 14.076], [-3.771, 8.901, 14.108], [-4.484, 3.093, 14.139], [-0.114, 3.928, 14.14], [-2.095, 9.926, 14.181], [-5.803, 4.652, 14.183], [-1.187, 5.588, 14.162], [1.019, 2.253, 14.193], [-0.641, 1.128, 14.28], [2.808, 6.273, 14.222], [0.366, 6.815, 14.293], [-3.108, 1.646, 14.274], [-0.913, 8.366, 16.455], [-3.353, 11.539, 16.464], [-2.928, 4.38, 16.21], [-5.336, 7.526, 16.192], [-2.143, 9.941, 16.209], [-0.126, 3.946, 16.214], [-2.52, 7.176, 16.226], [-5.751, 4.73, 16.255], [-0.526, 1.158, 16.295], [-4.926, 10.302, 16.247], [0.648, 9.628, 16.289], [0.246, 6.733, 16.298], [1.472, 5.127, 16.494], [-4.13, 5.954, 16.483], [-1.73, 2.776, 16.508], [-5.327, 7.53, 18.418], [0.262, 6.767, 18.507], [-2.136, 9.955, 18.492], [-0.532, 1.138, 18.535], [-2.947, 4.366, 18.469], [-0.138, 3.95, 18.441], [-2.529, 7.164, 18.483], [3.063, 6.353, 18.469], [0.676, 9.563, 18.5], [-5.744, 4.74, 18.51], [1.062, 2.335, 18.506], [-1.335, 5.562, 18.524], [-3.742, 8.758, 18.516], [1.87, 7.96, 18.544], [-4.536, 3.148, 18.547], [-5.353, 7.542, 20.576], [0.259, 6.75, 20.649], [-2.131, 9.966, 20.652], [-0.519, 1.171, 20.71], [-2.943, 4.339, 20.63], [-0.137, 3.942, 20.584], [-2.536, 7.142, 20.649], [3.074, 6.337, 20.609], [0.659, 9.555, 20.646], [-5.749, 4.763, 20.71], [1.459, 5.151, 20.61], [-0.94, 8.354, 20.7], [-3.343, 11.558, 20.687], [-1.742, 2.747, 20.646], [-4.14, 5.948, 20.649], [-5.343, 7.558, 22.663], [0.269, 6.724, 22.792], [-2.126, 9.945, 22.781], [-0.519, 1.173, 22.831], [-2.919, 4.325, 22.838], [-0.149, 3.97, 22.676], [-2.559, 7.147, 22.8], [3.055, 6.366, 22.733], [0.671, 9.574, 22.792], [-5.751, 4.782, 22.852], [1.062, 2.464, 22.851], [-1.355, 5.525, 22.798], [-3.775, 8.749, 22.723], [1.876, 7.954, 22.903], [-4.541, 3.19, 22.937]]}}], "notes_on_the_results": {"notes": ["in all of its cells the two crystals have mixed, so the interface isn't abrupt: the barrier there is that of the mixed layer found, and not of the contact's own crystal and face, and the interface energy includes the heat of that reaction, as far as this thin cell and short search let it go", "the search could add or remove atoms at the chemical potentials given, as if from a reservoir, and the interface energy includes what that gained; had the two crystals been their only source, with pure elements left over, the same cells would give 1.31 J/m², or less if those elements reacted in turn"]}, "run_times": ["structure search with the learned potential PET-MAD, 5 runs (139 to 209 atoms): 552 to 1,296 s each on 16 vCPUs (AMD EPYC, Intel Xeon).", "r²SCAN relaxation in our DFT code, 2 runs (184 to 201 atoms): 693 to 1,286 s each on 16 vCPUs (AMD EPYC).", "r²SCAN single point in our DFT code (201 atoms): 411 s on 60 vCPUs (Intel Xeon).", "r²SCAN single point in our DFT code (184 atoms): 314 s on 16 vCPUs (AMD EPYC)."]}